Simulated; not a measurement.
{"formula": "ZnS", "space_group": "P3m1", "property": "orbital make-up of the electronic states", "method": {"name": "r²SCAN, with Löwdin's projections of the states", "program": "our DFT code", "known_error": "In our tests on 61 crystals, our DFT code and VASP agreed within 0.05 eV on a centre and 1 point on a share nine times in ten, but another choice of orbitals often changes a share by 10 to 60% of itself, and typically moves a centre by 0.1 eV, or by 0.3 for an early metal's d and 0.7 for a metal's p."}, "notes": ["Our DFT code projects the states on free atoms' orbitals, made orthogonal by Löwdin's method, and our own script averages over energy, so counts and shares are approximate.", "A shell's centre is the mean energy of the middle 80% of its filled states, over all its element's atoms, and its marks are the means around their 10% and 90% points. Its count includes its share of the bonds, so a formally empty shell has one too.", "In our tests against measurement (in arXiv:1505.05245 and arXiv:2007.11150), r²SCAN put the d states of Zn and Cd 1.6 to 3.2 eV too high.", "Energies are from the valence-band top, and states are counted down to −17 eV. A shell may have gaps between its marks, so its centre is a mean and needn't be a level. Weight in a distant band can pull a mark far out, and the centre too.", "The shares of the highest filled and the lowest empty state are means over any states that are degenerate with them. Those within 0.3 eV can differ, since a flatter band nearby can outweigh that state.", "The remaining notes are on the crystal's structure and ground state.", "The gap in r²SCAN is typically 20 to 30% too narrow, by our tests."], "caution": "Some of these results are doubtful; see the notes after them.", "values": {"filled_shells": {"Zn 3d": {"electrons_per_atom": 10.0, "centre_eV": -6.13, "lower_mark_eV": -6.5, "upper_mark_eV": -5.2}, "S 3p": {"electrons_per_atom": 5.2, "centre_eV": -2.63, "lower_mark_eV": -5.8, "upper_mark_eV": -0.9}}, "shares_within_0.3_eV_of_the_valence_band_top_percent": {"S 3p": 88, "Zn 3d": 10, "the rest": 2}, "shares_within_0.3_eV_of_the_conduction_band_bottom_percent": {"S 3p": 5, "the rest": 95}, "shares_of_the_highest_filled_state_percent": {"S 3p": 89, "Zn 3d": 10, "the rest": 1}, "shares_of_the_lowest_empty_state_percent": {"the rest": 100}}, "structure": {"cell": {"a": 3.809, "c": 49.843}, "sites": [["Zn", "1a", 0, 0, 0], ["Zn", "1a", 0, 0, 0.125], ["Zn", "1a", 0, 0, 0.2501], ["Zn", "1a", 0, 0, 0.3751], ["Zn", "1a", 0, 0, 0.625], ["Zn", "1a", 0, 0, 0.7501], ["Zn", "1b", "1/3", "2/3", 0.0625], ["Zn", "1b", "1/3", "2/3", 0.3126], ["Zn", "1b", "1/3", "2/3", 0.5001], ["Zn", "1b", "1/3", "2/3", 0.6876], ["Zn", "1b", "1/3", "2/3", 0.8751], ["Zn", "1c", "2/3", "1/3", 0.1876], ["Zn", "1c", "2/3", "1/3", 0.4376], ["Zn", "1c", "2/3", "1/3", 0.5626], ["Zn", "1c", "2/3", "1/3", 0.8125], ["Zn", "1c", "2/3", "1/3", 0.9376], ["S", "1a", 0, 0, 0.0782], ["S", "1a", 0, 0, 0.2033], ["S", "1a", 0, 0, 0.3283], ["S", "1a", 0, 0, 0.5782], ["S", "1a", 0, 0, 0.7033], ["S", "1a", 0, 0, 0.9532], ["S", "1b", "1/3", "2/3", 0.0156], ["S", "1b", "1/3", "2/3", 0.2657], ["S", "1b", "1/3", "2/3", 0.4532], ["S", "1b", "1/3", "2/3", 0.6407], ["S", "1b", "1/3", "2/3", 0.8282], ["S", "1c", "2/3", "1/3", 0.1407], ["S", "1c", "2/3", "1/3", 0.3908], ["S", "1c", "2/3", "1/3", 0.5158], ["S", "1c", "2/3", "1/3", 0.7657], ["S", "1c", "2/3", "1/3", 0.8908]], "relaxed_in": "r²SCAN", "starting_structure": "a calculated one from the Materials Project"}, "ground_state": {"method": "r²SCAN", "program": "our DFT code", "energy_above_hull_meV_per_atom": 0, "magnetic_order": "none"}, "notes_on_the_results": {"notes": ["The rest of the states lies in shells that aren't named, such as most elements' outer s, or in no orbital, as between the atoms. At the conduction-band bottom it is so large that the named shells are a poor description. Most metals' empty p shells aren't projected on, so their neighbours' counts and shares take in part of that weight."]}, "run_times": {"this_property": ["Our DFT code, r²SCAN single point with density of states (32 atoms, 192 k-points, 867-point k-mesh for the density of states): 3.4 min on 16 vCPUs (AMD EPYC)."]}}